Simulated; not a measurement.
{"formula": "Mg4TeSe2S", "space_group": "P-4m2", "property": "point defect", "of": {"defect": "N on Se's site"}, "method": {"name": "DD-RSH-CAM supercell at one k-point, with the atoms held where r²SCAN+rVV10 left them after a search in PBEsol, and corrected for its size", "program": "VASP 6.6.1, with our DFT code for the band gap and the permittivities, and pydefect 0.10.1 for the correction", "known_error": "Four deep acceptors' levels were 0.4 to 1.2 eV deeper than measured."}, "notes": ["Charges from +1 to −1 were calculated, in a supercell of 48 atoms whose images lie 9.5 Å apart. There, at one mean-value k-point, away from Γ, VASP relaxed eight defect structures with PBEsol, and then, with r²SCAN+rVV10, the best at each charge that the defect held. A relaxation stops, often at its first step in the second functional, once it is predicted to gain under 4 meV more in the first or 8 meV in the second, and that gain is counted. One that runs out of steps may have up to 50 meV left. The size correction (after Kumagai and Oba) uses a static permittivity of 6.8 to 6.9 by axis.", "Only the nearest neighbours are listed, so longer bonds may be left out.", "The remaining notes are on the crystal's structure and ground state.", "The gap in r²SCAN+rVV10 is typically 20 to 30% too narrow, by our tests."], "values": {"host_band_gap_eV": 3.64, "stable_charges": [0, -1], "further_charges_may_be_stable": true, "transition_levels": [{"charges": "0/-1", "above_valence_band_eV": 0.96, "below_conduction_band_eV": 2.68}]}, "structure": {"cell": {"a": 4.259, "c": 11.794}, "sites": [["Mg", "2g", 0, 0.5, 0.1467], ["Mg", "2g", 0, 0.5, 0.6077], ["Te", "1a", 0, 0, 0], ["Se", "2f", 0.5, 0.5, 0.2702], ["S", "1d", 0, 0, 0.5]], "relaxed_in": "r²SCAN+rVV10", "starting_structure": "a calculated one, made by putting other elements into a structure from the Materials Project or the Crystallography Open Database and relaxing it with the learned potential PET-OMat"}, "ground_state": {"method": "r²SCAN+rVV10", "program": "our DFT code", "energy_above_hull_meV_per_atom": 48, "magnetic_order": "none"}, "notes_on_the_results": {"notes": ["VASP then ran DD-RSH-CAM on three of the defect's structures and on the perfect cell, with the atoms held. Those are the states that were stable in r²SCAN or might become so, and the hybrid hasn't tested any other charge. The valence-band top is the perfect cell's highest level, moved by r²SCAN's step from its k-point to the true top, and the gap of 3.6 eV is DD-RSH-CAM's by our DFT code. These values leave out spin–orbit coupling, which narrows the ground state's gap by 0.05 eV. DD-RSH-CAM's share of exact exchange falls from 100% at short range to 23% at long range, which is the inverse of the crystal's electronic permittivity, and is half way between at 0.4 Å.", "As the Fermi level rises through the gap, the defect's charge goes from 0 to −1. (0/−1) lies 0.96 eV above the valence-band top and 2.68 eV below the conduction-band bottom. No positive state was found to be stable in the gap (but no starting structure put a second hole into the first one's distortion).", "Counting from the valence-band top, the study from r²SCAN+rVV10's energies, in HSE06's gap of 2.9 eV, has (0/−1) at 0.86 eV. That puts (0/−1) 2.00 eV below HSE06's conduction-band bottom. That study's energy at a charge of 0 isn't plain r²SCAN's, whose self-interaction tends to spread a carrier. The trapped hole's energy is taken from its orbital, as calculated in the same structure without that carrier.", "At a charge of −1, it has 4 Mg at 2.03 Å, where Se had 4 Mg at 2.58 Å. At a charge of 0, with one unpaired electron and 81% of the atoms' spin on two Te, it has 4 Mg at 1.99 to 2.04 Å, where Se had 4 Mg at 2.58 Å, and 2 Mg atoms have moved 0.6 to 0.8 Å towards the defect's site.", "With self-interaction taken out, the study in r²SCAN traps a hole 0.86 eV from the valence-band top, at a charge of 0. Methods can differ by half an eV or more on such a carrier, even on one structure.", "These further numbers aren't settled. Another state at a charge of 0 isn't counted, since a carrier has a wide orbital, which in so small a cell gains too much by exchange with itself. If it is counted, then by DD-RSH-CAM's own states, at 0 and −1, (0/−1) lies 0.99 eV above the valence-band top. The energy of so spread a hole depends on the cell. At its one k-point, the perfect crystal's highest filled level lies 0.00 eV below the valence-band top, and the hole gains up to 0.38 eV by exchange with itself."]}, "run_times": {"this_property": ["Our DFT code, r²SCAN DFPT permittivity and Born charges with their ground state (8 atoms, 100 k-points, further k-points of its own for the field's response): 27 s on 16 vCPUs (AMD EPYC).", "Our DFT code, RPA@r²SCAN dielectric matrix at one q-point with its ground state (8 atoms, 4 k-points, 893 empty bands, 150 eV screening cutoff): 17 s on 16 vCPUs (Intel Xeon).", "Our DFT code, DD-RSH-CAM single point (8 atoms, 50 k-points): 39 s on 16 vCPUs (Intel Xeon).", "Our DFT code, DD-RSH-CAM's screened stand-in single point with band energies (8 atoms, 50 k-points, bands at 3 k-points): 67 s on 16 vCPUs (Intel Xeon).", "Our DFT code, r²SCAN single point, 2 runs (8 atoms): 8 s (50 k-points) and 14 s (196 k-points) on 4 vCPUs (AMD EPYC).", "Our DFT code, r²SCAN single point with band energies, 2 runs (8 atoms, 50 k-points): 8 s (bands at 11 k-points) and 14 s (bands at 41 k-points) on 4 vCPUs (AMD EPYC).", "Our DFT code, HSE06 single point with band energies (8 atoms, 50 k-points, bands at 3 k-points): 52 s on 16 vCPUs (AMD EPYC).", "Our DFT code, r²SCAN single point with band energies (8 atoms, 147 k-points, bands at 4 k-points): 11 s on 4 vCPUs (AMD EPYC).", "Our DFT code, r²SCAN DFPT Γ-point phonons, permittivity and Born charges with their ground state (8 atoms, 100 k-points, further k-points of its own for the field's response): 35 s on 16 vCPUs (AMD EPYC).", "pydefect, finite-size charge corrections, 13 runs: 2 to 3 s each on 4 vCPUs, summing to 32 s.", "Its runs, timed or not, include those on the perfect crystal, and the semilocal search for the defect's structures."]}}